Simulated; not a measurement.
{"formula": "Li2Mn3Cl8", "space_group": "Cmce", "property": "magnetic ground state among collinear orders", "method": {"name": "r²SCAN+U (U = 1.7 eV on Mn)", "program": "dft", "known_error": "On oxides and halides with a U in our tests, it told rightly whether a magnet has a net moment or is an antiferromagnet in 158 of 184, missed measured ordered moments by 0.3 μB on average, and gave an order to 10 of 11 that really have none. Its competing phases and elements may have used any of our builds. Put on one zero, their energies agreed within 0.13 meV per atom in nine of ten, but about one magnetic run in fifty ended in another state."}, "notes": ["The moments are spins alone, and a site's is that within a sphere whose radius is about 0.4 of its atom's shortest bond.", "A label such as Mn1 counts that element's sites, in the structure's order.", "In our tests on five chlorides and bromides, the gap in r²SCAN with a U was up to 1.5 eV too narrow."], "caution": "Some of these results are doubtful; see the notes after them.", "structure": {"cell": {"a": 7.526, "b": 14.692, "c": 10.526}, "sites": [["Li", "8f", 0, 0.1269, 0.3895], ["Mn", "4a", 0, 0, 0], ["Mn", "8e", 0.25, 0.3637, 0.25], ["Cl", "8f", 0, 0.0073, 0.7544], ["Cl", "8f", 0, 0.2483, 0.744], ["Cl", "16g", 0.2383, 0.121, 0.9873]], "relaxed_in": "r²SCAN+U (U = 1.7 eV on Mn)", "starting_structure": "a calculated one from the Alexandria database"}, "values": {"magnetic_order": "antiferromagnetic", "kind_of_order_is_decided_in_this_method": false, "net_moment_μB_per_formula_unit": 0.0, "site_moments_μB": {"Mn1": [4.5, -4.5], "Mn2": [4.48, -4.48], "Cl3": [0.04, -0.04, 0.0]}, "list_of_orders": [{"order": "spins opposed in all of the Mn2–Mn2 pairs at 3.76 Å, none at 6.23 Å, all of the Mn1–Mn1 pairs at 6.47 Å and none of the Mn2–Mn2 pairs at 6.61 Å", "energy_meV_per_magnetic_atom": -0.4}, {"order": "spins opposed in none of the Mn2–Mn2 pairs at 3.76 Å, all at 6.23 Å, none of the Mn1–Mn1 pairs at 6.47 Å and none of the Mn2–Mn2 pairs at 6.61 Å", "energy_meV_per_magnetic_atom": -0.4}, {"order": "the ground state's order (spins opposed in all of the Mn2–Mn2 pairs at 3.76 Å, all at 6.23 Å, all of the Mn1–Mn1 pairs at 6.47 Å and none of the Mn2–Mn2 pairs at 6.61 Å)", "energy_meV_per_magnetic_atom": -0.2}, {"order": "parallel spins", "energy_meV_per_magnetic_atom": 0}]}, "ground_state": {"method": "r²SCAN+U", "program": "dft", "energy_above_hull_meV_per_atom": 14}, "notes_on_the_results": {"notes": ["By their coarse meshes of k-points, the list's energies can be several meV off.", "The lowest orders that were compared lie within 1 meV per magnetic atom of each other, so in this method the crystal would order only below about 10 K, if at all, unless other pairs of spins couple more strongly.", "The magnetic order is undecided, since the lowest states are too close to rank with confidence. One of them has a net moment of 5.0 μB per formula unit, and the values are for another. Spins are opposed in all of the Mn2–Mn2 pairs at 3.76 Å and in half of the Mn1–Mn2 pairs at 3.80 Å.", "No state is clearly lower than this one, of those found from 18 collinear starts. The list's distances and energies, per Mn, are from rougher runs with fewer k-points, on the structure relaxed from parallel spins. With the full k-points, and relaxed only where that promised a gain, this state lies 0.2 meV per Mn below parallel spins. Relaxing this order promised next to no gain, so its structure is the one to which the parallel start relaxed. The gap depends on the order: in r²SCAN+U and on the same k-points, another state, with a net moment of 5.0 μB per formula unit, has a gap that is 0.10 eV narrower. In the rougher runs, an opposed order at −0.4 meV per Mn has a gap in r²SCAN+U that is 0.48 eV wider than parallel spins'. The list leaves out further states, from −0.2 up."]}}